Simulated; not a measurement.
{"material": "amorphous SiO₂/largely crystalline HfO₂ with an oxide layer of 50% Bi and 50% Ge", "family": "dipole layers between amorphous silica and largely crystalline hafnia", "design": {"dopant": "Ge", "codopant": "Bi", "share": 50}, "added_cations_1e14_per_cm2": {"Bi": 3.63, "Ge": 3.63}, "method": "Learned potentials made this structure. NEP89 quenched the two films, and PET-MAD relaxed them, and then, with every mass set to 25 u, melted the middle of the stack at 5000 K, held it at 3200 K for 4.5 ps, cooled it to 1400 K in 9 ps and then to 100 K, and relaxed it. r²SCAN at 500 eV (PAW, Γ point, dipole correction) then relaxed it for up to 12 steps, towards 0.12 eV/Å. Atoms tagged 0 stayed where the potentials put them, and those tagged 2 moved as one body. The undoped stacks' and crystalline oxides' values were calculated beforehand in the DFT code, with the same PAW files. A threshold shift is the vacuum step of a blank, which is the same stack with a layer of HfO₂, less this stack's.", "check_against_measurements": "This method missed its check: for six elements, differences between mean shifts were 0.32 V off, where 0.25 was allowed and predicting no change gives 0.44. That supports a large change's direction, and not its size. The other quantities are unchecked. No measured shift was compared for Bi. No measured shift was compared for Ge.", "limits": "There is no silicon channel, gate metal or fixed charge, and the layer was put at the interface by hand. The potentials have no explicit long-range electrostatics. PET-MAD's energies favour large dipoles more than r²SCAN's do, so it probably exaggerates differences between layers. The slab's free faces can set its gap. The melt's height is fixed by an assumed volume for each oxide, which the added thickness mostly repeats.", "note": "This is one small glass. Its step scatters from glass to glass by 0.6 to 1.2 V, depending on the layer, so only the mean of many is a prediction. A state's shares are as the DFT code divides it among the atoms, and another division would give other shares.", "zero_of_the_shifts": "The blank only adds HfO₂ to HfO₂, which should shift nothing, yet its vacuum step lies 0.26 ± 0.05 V from that of the stack with no layer, for an unknown cause. So the zero of these shifts is unsure by about that much, and those from the blank were mostly more negative than the measured ones.", "threshold_shift_of_all_cells_V": {"mean": -0.493, "standard_error": 0.067, "cells": 128, "mean_from_the_stack_with_no_layer": -0.228}, "r2SCAN": {"vacuum_step_hafnia_less_silica_eV": -0.552, "slab_gap_eV": 2.923, "highest_filled_state_shares": {"Si": 0.0, "O": 0.95, "Hf": 0.05, "Ge": 0.0, "Bi": 0.0}, "lowest_empty_state_shares": {"Si": 0.01, "O": 0.46, "Hf": 0.04, "Ge": 0.04, "Bi": 0.45}, "threshold_shift_V": -1.38, "largest_force_left_eV_per_angstrom": 0.162, "dopants": {"Bi": {"effective_coordination_number": 3.56, "oxygen_bond_angstrom": 2.203, "share_of_its_oxygens_on_Si": 0.42, "share_of_its_oxygens_on_Hf": 0.58}, "Ge": {"effective_coordination_number": 3.97, "oxygen_bond_angstrom": 1.77, "share_of_its_oxygens_on_Si": 0.07, "share_of_its_oxygens_on_Hf": 0.8}}, "Si_O_Si_bridges": 43, "oxygens_on_one_Si": 10, "O_O_bonds": 0}, "structure_from_the_learned_potentials": {"cell_angstrom": [10.5, 10.5, 29.0], "elements": "Si O O O O Si Si O O O Si O Si O O Si Si O Si Si O O O O O O O Si O O Si O O O O O O O Si O Si Si O O Si O Si O O O O Si O O O O Si O O O Si O O Si O O Si O O Si Si Si O Hf Hf O O O O O O O O Hf O Hf O O O O O Hf O Hf O Hf O O O O O Hf Hf O O Hf Hf O O O O O Hf Hf O O O O Hf Hf O O O O Hf Hf O O O O Hf Hf O O Hf Hf O Hf Hf O O O Hf O Ge O O O O O Ge Bi Bi O Ge O O Bi O O O O Ge Bi O O", "tags": "0000010110110111001010101011001011000011011001010110110111100001101001002212221211111122212121211221211122121112221111221221121112222221122122111111111111111111111111", "positions_angstrom": [[2.89, 8.423, 5.632], [7.888, 6.806, 5.98], [8.286, 2.009, 6.959], [9.665, 8.575, 5.484], [4.387, 8.602, 5.057], [10.243, 3.811, 13.83], [6.776, 9.222, 8.514], [4.106, 3.11, 9.783], [0.596, 3.768, 12.432], [8.072, 8.752, 7.65], [1.771, 9.362, 10.973], [10.405, 5.618, 10.454], [1.938, 3.24, 6.699], [7.368, 0.175, 9.01], [6.492, 4.982, 12.427], [8.885, 5.492, 9.85], [1.843, 8.073, 8.173], [3.144, 2.26, 6.22], [6.963, 7.698, 11.194], [1.388, 6.0, 6.174], [6.414, 2.158, 10.309], [4.971, 0.527, 5.467], [3.014, 10.228, 11.619], [1.742, 9.541, 5.275], [8.314, 4.185, 10.693], [8.966, 5.626, 8.169], [7.937, 6.655, 10.432], [7.776, 4.036, 12.255], [0.643, 9.047, 7.632], [0.4, 2.81, 6.395], [0.119, 1.26, 10.019], [2.182, 4.626, 5.936], [5.701, 7.429, 12.173], [7.48, 2.585, 12.894], [7.006, 9.18, 5.222], [5.868, 2.868, 5.911], [1.496, 6.551, 7.706], [10.315, 5.756, 5.876], [1.757, 7.495, 13.297], [6.344, 8.463, 9.865], [8.16, 8.385, 6.056], [7.595, 1.06, 10.332], [9.128, 1.581, 10.597], [10.125, 0.452, 6.004], [8.85, 5.644, 6.545], [1.464, 2.161, 10.375], [0.329, 9.528, 6.094], [2.151, 8.353, 9.736], [4.987, 1.571, 7.971], [10.203, 2.332, 14.387], [1.508, 6.069, 12.617], [9.874, 1.693, 6.976], [0.559, 10.291, 10.472], [7.214, 0.136, 11.579], [2.157, 7.042, 5.197], [8.043, 8.418, 12.262], [8.129, 9.988, 12.723], [2.305, 4.618, 10.661], [1.186, 8.531, 12.208], [5.635, 9.435, 7.387], [4.702, 1.822, 6.378], [6.578, 3.609, 8.273], [3.113, 8.473, 7.249], [1.005, 5.046, 11.507], [0.226, 4.83, 15.014], [1.97, 3.516, 8.284], [2.497, 3.303, 9.766], [10.328, 1.296, 8.461], [8.047, 4.34, 6.081], [5.502, 2.644, 9.084], [7.188, 3.207, 6.803], [5.518, 9.542, 5.774], [3.428, 2.092, 22.115], [10.427, 0.621, 23.509], [9.426, 0.547, 15.005], [6.923, 2.091, 22.12], [5.172, 4.579, 23.885], [5.178, 7.02, 23.936], [5.208, 8.418, 20.284], [5.179, 9.828, 23.882], [9.654, 2.593, 17.961], [7.929, 1.578, 15.994], [8.599, 8.695, 20.135], [3.578, 8.175, 19.078], [9.46, 6.771, 16.698], [10.393, 3.94, 19.516], [10.424, 4.619, 21.928], [10.422, 7.343, 22.123], [10.432, 9.87, 21.924], [4.903, 9.96, 18.321], [1.68, 9.825, 23.879], [0.789, 8.199, 16.589], [3.424, 4.62, 21.93], [3.373, 4.534, 19.805], [10.425, 2.094, 22.122], [6.891, 4.284, 19.733], [0.833, 7.617, 14.601], [3.425, 7.34, 22.126], [8.673, 4.579, 23.884], [10.084, 5.777, 19.211], [6.93, 7.338, 22.117], [3.856, 10.406, 16.633], [8.813, 7.167, 18.587], [1.706, 3.505, 20.252], [1.679, 1.767, 23.932], [3.428, 0.621, 23.507], [4.258, 3.187, 16.489], [8.671, 7.023, 23.943], [6.637, 6.804, 15.382], [4.2, 4.282, 18.027], [8.616, 3.39, 20.28], [3.431, 9.865, 21.925], [6.926, 5.873, 23.512], [8.674, 3.209, 22.41], [9.62, 10.444, 13.065], [2.465, 9.064, 17.392], [7.681, 0.672, 18.823], [7.244, 6.056, 19.105], [6.924, 0.623, 23.511], [8.675, 8.459, 22.408], [5.162, 1.389, 16.068], [1.673, 4.575, 23.884], [8.679, 9.832, 23.876], [1.764, 8.783, 20.197], [6.34, 1.846, 14.385], [1.675, 8.456, 22.408], [6.869, 3.265, 17.988], [0.868, 1.003, 19.102], [5.122, 3.598, 20.339], [5.173, 1.772, 23.938], [5.174, 3.211, 22.41], [5.178, 8.457, 22.409], [1.669, 7.018, 23.938], [6.926, 9.869, 21.927], [10.42, 5.871, 23.514], [6.678, 9.57, 19.468], [4.632, 7.19, 17.618], [1.676, 3.209, 22.408], [3.422, 5.871, 23.515], [9.5, 9.08, 15.561], [8.673, 1.772, 23.937], [6.926, 4.616, 21.929], [0.171, 9.813, 19.823], [10.275, 8.693, 18.245], [0.998, 1.794, 17.521], [1.205, 3.689, 17.619], [3.015, 10.327, 14.63], [4.753, 1.476, 13.25], [3.01, 6.388, 19.613], [0.414, 0.605, 16.376], [5.899, 7.829, 16.668], [4.704, 9.205, 13.37], [5.264, 5.638, 13.937], [2.87, 4.151, 15.411], [1.486, 4.846, 16.249], [3.328, 7.62, 13.639], [7.342, 10.434, 14.105], [2.69, 1.281, 13.16], [7.172, 8.437, 17.779], [1.656, 6.414, 16.916], [8.904, 4.625, 13.323], [5.652, 3.73, 15.027], [8.001, 1.988, 17.722], [8.955, 7.161, 14.725], [5.137, 9.056, 15.623], [2.801, 1.681, 17.083]]}, "structure_after_r2SCAN": {"cell_angstrom": [10.5, 10.5, 29.0], "elements": "Si O O O O Si Si O O O Si O Si O O Si Si O Si Si O O O O O O O Si O O Si O O O O O O O Si O Si Si O O Si O Si O O O O Si O O O O Si O O O Si O O Si O O Si O O Si Si Si O Hf Hf O O O O O O O O Hf O Hf O O O O O Hf O Hf O Hf O O O O O Hf Hf O O Hf Hf O O O O O Hf Hf O O O O Hf Hf O O O O Hf Hf O O O O Hf Hf O O Hf Hf O Hf Hf O O O Hf O Ge O O O O O Ge Bi Bi O Ge O O Bi O O O O Ge Bi O O", "tags": "0000010110110111001010101011001011000011011001010110110111100001101001002212221211111122212121211221211122121112221111221221121112222221122122111111111111111111111111", "positions_angstrom": [[2.89, 8.423, 5.632], [7.888, 6.806, 5.98], [8.286, 2.009, 6.959], [9.665, 8.575, 5.484], [4.387, 8.602, 5.057], [10.167, 3.689, 13.713], [6.776, 9.222, 8.514], [4.111, 3.108, 9.787], [0.504, 3.71, 12.305], [8.072, 8.752, 7.65], [1.714, 9.311, 10.969], [10.341, 5.671, 10.461], [1.938, 3.24, 6.699], [7.377, 0.171, 8.988], [6.453, 4.934, 12.342], [8.833, 5.475, 9.836], [1.843, 8.073, 8.173], [3.144, 2.26, 6.22], [6.777, 7.581, 11.13], [1.388, 6.0, 6.174], [6.414, 2.136, 10.296], [4.971, 0.527, 5.467], [2.936, 10.188, 11.613], [1.742, 9.541, 5.275], [8.316, 4.14, 10.659], [8.966, 5.626, 8.169], [7.791, 6.578, 10.359], [7.729, 3.98, 12.207], [0.643, 9.047, 7.632], [0.4, 2.81, 6.395], [0.11, 1.222, 10.018], [2.182, 4.626, 5.936], [5.474, 7.281, 12.043], [7.403, 2.526, 12.814], [7.006, 9.18, 5.222], [5.868, 2.868, 5.911], [1.496, 6.551, 7.706], [10.315, 5.756, 5.876], [1.652, 7.397, 13.286], [6.267, 8.445, 9.821], [8.16, 8.385, 6.056], [7.596, 1.037, 10.325], [9.127, 1.554, 10.604], [10.125, 0.452, 6.004], [8.85, 5.644, 6.545], [1.489, 2.091, 10.35], [0.329, 9.528, 6.094], [2.14, 8.326, 9.735], [4.987, 1.571, 7.971], [10.003, 2.174, 14.102], [1.529, 5.97, 12.583], [9.874, 1.693, 6.976], [0.508, 10.237, 10.454], [7.176, 0.071, 11.514], [2.157, 7.042, 5.197], [7.816, 8.291, 12.227], [8.003, 9.854, 12.672], [2.252, 4.587, 10.613], [1.139, 8.438, 12.175], [5.635, 9.435, 7.387], [4.702, 1.822, 6.378], [6.578, 3.609, 8.273], [3.113, 8.473, 7.249], [0.951, 5.017, 11.453], [0.286, 4.56, 14.927], [1.97, 3.516, 8.284], [2.497, 3.263, 9.755], [10.328, 1.296, 8.461], [8.047, 4.34, 6.081], [5.506, 2.64, 9.084], [7.188, 3.207, 6.803], [5.518, 9.542, 5.774], [2.932, 1.775, 21.894], [9.931, 0.305, 23.287], [9.362, 0.444, 14.932], [6.427, 1.775, 21.899], [4.676, 4.262, 23.664], [4.682, 6.704, 23.715], [4.807, 8.145, 20.056], [4.683, 9.512, 23.66], [9.385, 2.541, 17.876], [7.829, 1.391, 15.918], [8.189, 8.373, 19.964], [3.156, 7.854, 18.942], [9.183, 6.543, 16.517], [9.904, 3.813, 19.474], [9.928, 4.303, 21.707], [9.926, 7.026, 21.902], [9.937, 9.554, 21.703], [4.709, 9.913, 18.225], [1.184, 9.509, 23.658], [0.559, 7.987, 16.512], [2.929, 4.304, 21.709], [2.924, 4.173, 19.592], [9.929, 1.778, 21.901], [6.29, 4.02, 19.466], [0.609, 7.438, 14.507], [2.93, 7.024, 21.904], [8.177, 4.262, 23.663], [9.797, 5.658, 19.084], [6.434, 7.022, 21.896], [3.648, 10.325, 16.598], [8.448, 6.92, 18.401], [1.214, 3.185, 20.082], [1.184, 1.451, 23.711], [2.932, 0.305, 23.286], [4.456, 3.09, 16.561], [8.176, 6.707, 23.722], [6.297, 6.669, 15.198], [4.337, 4.28, 18.094], [8.066, 3.181, 20.052], [2.936, 9.549, 21.704], [6.43, 5.556, 23.291], [8.178, 2.892, 22.189], [9.509, 10.223, 13.023], [2.197, 8.949, 17.258], [7.635, 0.36, 18.736], [6.921, 5.718, 18.81], [6.428, 0.307, 23.29], [8.179, 8.142, 22.187], [4.99, 1.243, 15.883], [1.177, 4.259, 23.663], [8.184, 9.515, 23.655], [1.284, 8.482, 19.988], [6.259, 1.742, 14.288], [1.179, 8.14, 22.187], [6.437, 2.808, 17.799], [0.585, 0.732, 18.939], [4.602, 3.138, 20.17], [4.677, 1.456, 23.717], [4.679, 2.895, 22.189], [4.682, 8.14, 22.188], [1.173, 6.701, 23.717], [6.43, 9.552, 21.706], [9.925, 5.555, 23.292], [6.327, 9.365, 19.355], [4.249, 7.061, 17.424], [1.18, 2.893, 22.187], [2.927, 5.554, 23.294], [9.394, 8.977, 15.495], [8.178, 1.455, 23.716], [6.431, 4.3, 21.708], [-0.271, 9.599, 19.629], [9.9, 8.485, 18.055], [0.97, 1.699, 17.526], [1.127, 3.577, 17.61], [2.886, 10.286, 14.525], [4.704, 1.371, 13.105], [2.652, 6.051, 19.44], [0.411, 0.725, 16.188], [5.572, 7.645, 16.524], [4.56, 9.141, 13.372], [5.057, 5.492, 13.748], [2.968, 4.02, 15.511], [1.485, 4.653, 16.193], [3.188, 7.561, 13.744], [7.199, 10.317, 14.026], [2.64, 1.278, 13.099], [6.829, 8.211, 17.644], [1.481, 6.249, 16.828], [8.846, 4.578, 13.29], [5.649, 3.626, 14.968], [7.826, 1.735, 17.666], [8.736, 7.102, 14.596], [4.942, 8.997, 15.57], [2.792, 1.626, 17.25]]}, "run_times": ["melt and quench of 2 cells with the learned potential PET-MAD, 64 runs (166 atoms): 2,166 to 7,622 s each on 4 vCPUs (AMD EPYC, Intel Xeon).", "r²SCAN relaxation, 128 runs (166 atoms): 136 to 1,329 s each on 16 vCPUs (AMD EPYC, Intel Xeon).", "HSE06 single point, 4 runs (166 atoms): 404 to 640 s each on 16 vCPUs (AMD EPYC, Intel Xeon)."]}